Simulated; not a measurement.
{"formula": "BaRuSb2", "space_group": "Cmcm", "property": "Mössbauer parameters", "of": {"nucleus": "99Ru"}, "method": {"name": "r²SCAN+rVV10", "program": "dft", "known_error": "In our tests its isomer shifts missed 11 measured ones by 0.06 mm/s on average, of a range of 1.9."}, "notes": ["The parameters are for atoms at rest. Velocities are for the γ ray of 89.4 keV. The coupling is eQVzz, for the excited level's tabulated quadrupole moment Q of +231 mb (Stone, IAEA, INDC(NDS)-0833, 2021).", "The isomer shift is against Ru metal, from the density at the nucleus by a straight line that is fitted to the measured shifts of 11 sites. Four of those are complex ions, which we calculated in salts of our own choice. We haven't compared this nucleus's calculated couplings with measured ones.", "Spin–orbit coupling is left out, which can move the gradients at and beside Sb. In our tests it moved some heavy elements' by next to nothing, and Bi's in Bi₂Se₃ by over half."], "values": {"sites": {"Ru": {"isomer_shift_mm_per_s": -0.48, "quadrupole_coupling_mm_per_s": 0.08, "Vzz_1e21_V_per_m2": 0.97, "asymmetry": 0.09, "Vzz_axis": "along a"}}}, "structure": {"cell": {"a": 4.818, "b": 18.463, "c": 4.872}, "sites": [["Ba", "4c", 0, 0.1061, 0.25], ["Ru", "4c", 0, 0.3124, 0.25], ["Sb", "4c", 0, 0.45, 0.25], ["Sb", "4c", 0, 0.7486, 0.25]], "relaxed_in": "r²SCAN+rVV10", "starting_structure": "a calculated one from the Alexandria database"}, "ground_state": {"method": "r²SCAN+rVV10", "program": "dft", "energy_above_hull_meV_per_atom": 86, "magnetic_order": "none"}, "notes_on_the_results": {"notes": ["By Löwdin's projections, Ru's d orbitals hold 7.60 electrons, and dxy + dx²−y² − (dxz + dyz)/2 − dz² is +0.03, with z along the axis of Vzz. These counts move charge from anions to cations, so they compare only between sites with like neighbours, and to about 0.03 electron. A positive imbalance makes Vzz more positive, but uneven p orbitals, which aren't counted, often outweigh it."]}, "run_times": {"this_property": ["r²SCAN+rVV10 single point with electric field gradients, 2 runs (8 atoms): 9 s (1,080 k-points) and 18 s (1,944 k-points) on 16 vCPUs (AMD EPYC).", "r²SCAN+rVV10 single point (8 atoms, 400 k-points): 48 s on 4 vCPUs (Intel Xeon).", "Together these used 10 vCPU-minutes."]}}